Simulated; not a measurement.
{"formula": "BaFeN2", "space_group": "C2/c", "property": "electric field gradients and quadrupole couplings", "method": {"name": "r²SCAN", "program": "dft", "known_error": "In our tests on 74 crystals, none a known magnet or with a U, 83 quadrupole couplings lay typically 10% from the measured ones, but small ones can be far off, and in four salts with nearly degenerate d orbitals Fe's Mössbauer splittings were mostly 1.6 to 3 times too large."}, "notes": ["The gradients are for atoms at rest. Vzz is the tensor's principal value of largest size. A coupling is the size of eQVzz/h, for the isotope's tabulated quadrupole moment Q (Stone, IAEA, INDC(NDS)-0833, 2021).", "The gradients are those of the magnetic state, whose order, uneven filling of the orbitals or slight distortion can give a site a gradient or an asymmetry that the structure's symmetry forbids. Where it makes a site's atoms differ, the largest is given. An NQR line leaves out the hyperfine field of that order, which would split it.", "The remaining notes are on the crystal's structure and ground state.", "r²SCAN can give a metal moments that are too large, or that the real one lacks, and can choose the wrong order."], "caution": "Some of these results are doubtful; see the notes after them.", "values": {"sites": {"Ba": {"Vzz_1e21_V_per_m2": 10.9, "asymmetry": 0.54, "isotope": "137Ba", "quadrupole_coupling_size_MHz": 62.1, "highest_NQR_line_MHz": 32.5}, "Fe": {"Vzz_1e21_V_per_m2": -2.29, "asymmetry": 0.13}, "N": {"Vzz_1e21_V_per_m2": -2.16, "asymmetry": 0.7, "Vzz_axis": "at 63° to its shortest bond (to Fe)", "isotope": "14N", "quadrupole_coupling_size_MHz": 1.07, "highest_NQR_line_MHz": 0.986}}}, "structure": {"cell": {"a": 6.168, "b": 9.686, "c": 4.656, "beta": 109.96}, "sites": [["Ba", "4e", 0, 0.1497, 0.25], ["Fe", "4e", 0, 0.5069, 0.25], ["N", "8f", 0.1937, 0.4127, 0.1003]], "relaxed_in": "r²SCAN", "starting_structure": "a calculated one from the Alexandria database"}, "ground_state": {"method": "r²SCAN", "program": "dft", "energy_above_hull_meV_per_atom": 43, "magnetic_order": "antiferromagnetic"}, "notes_on_the_results": {"notes": ["By Löwdin's projections, N's p orbital along the axis of Vzz holds 1.45 electrons, and the two across it 1.34 each on average. These counts move charge from anions to cations, so they compare only between sites with like neighbours, and to about 0.03 electron. In our tests an imbalance of under 0.2 electron followed the gradient poorly.", "At Ba and Fe, a coarser mesh of k-points may change the gradient by up to a quarter, or by 0.04 × 10²¹ V/m² where it is small.", "The remaining notes are on the crystal's structure and ground state.", "The crystal lies 43 meV per atom above another structure of this formula, one built by analogy with a form of BaMnN₂, in space group Cmce.", "Without a U, r²SCAN may turn an insulating nitride with moments into a metal: in our tests HSE06 opened a gap of over 0.3 eV in 12 of 40 such metals."]}, "run_times": {"this_property": ["r²SCAN single point with electric field gradients, 2 runs (16 atoms, spin-polarised): 62 s (400 k-points) and 1.9 min (770 k-points) on 16 vCPUs (AMD EPYC).", "r²SCAN single point (16 atoms, 400 k-points, spin-polarised): 74 s on 16 vCPUs (AMD EPYC).", "Together these used 67 vCPU-minutes."]}}